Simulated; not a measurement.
{"formula": "MnRhAl2", "space_group": "P4/mmm", "property": "magnetocrystalline anisotropy and orbital moments", "method": {"name": "r²SCAN with spin–orbit coupling, in the projected form, by second variation, summed by tetrahedra", "program": "dft", "known_error": "On 20 ferromagnetic metals in our tests, given their measured structures and orders, it had the measured easy direction for 16 and the anisotropy constant within a factor of two for 10, but another order can reverse its sign. r²SCAN has no unique form for spins that can tilt. On 60 random magnets with small cells, in the DFT code but with smearing, older PAW data and coarser k-meshes, the spin–orbit part in its multicollinear form, which we trust less, differed from the projected form's by a median of 21%, and had the other sign for 6. In the projected form, second variation came within 10% of self-consistent runs for 56 of the 58 of those that had both."}, "notes": ["The anisotropy field is 2K/M, the magnetic hardness is √(K/μ₀M²), and the bound on the energy product is for a coercivity as large as that field.", "The anisotropy is for 0 K, and includes the dipolar energy. We haven't tested the orbital moments against measurements.", "The remaining notes are on the crystal's structure and ground state.", "r²SCAN can give a metal moments that are too large, or that the real one lacks, and can choose the wrong order."], "values": {"anisotropy_constant_MJ_per_m3": 0.6, "anisotropy_energy_meV_per_magnetic_atom": 0.2, "easy_axis": "c", "direction_is_clear_of_the_k_point_error": true, "anisotropy_field_T": 2.7, "magnetic_hardness_parameter": 1.54, "bound_on_the_energy_product_kJ_per_m3": 63, "spin_magnetisation_T": 0.56, "orbital_moments_μB": {"spins along c": {"Mn": 0.025, "Rh": 0.004, "Al": 0.002}, "spins along a": {"Mn": 0.011, "Rh": 0.002, "Al": 0.0}}}, "structure": {"cell": {"a": 2.895, "c": 6.402}, "sites": [["Mn", "1a", 0, 0, 0], ["Rh", "1b", 0, 0, 0.5], ["Al", "2h", 0.5, 0.5, 0.2592]], "relaxed_in": "r²SCAN", "starting_structure": "a calculated one, made by putting other elements into a structure from the Materials Project or the Crystallography Open Database and relaxing it with the learned potential PET-OMat"}, "ground_state": {"method": "r²SCAN", "program": "dft", "energy_above_hull_meV_per_atom": 35, "magnetic_order": "ferromagnetic"}, "notes_on_the_results": {"notes": ["Spin–orbit coupling is added to the collinear state by second variation. In r²SCAN the spin moments within atomic spheres are Mn 2.90, Rh −0.13, Al −0.06 μB.", "The easy axis is c. Spins at right angles to it, along a, cost 0.200 meV per magnetic atom more, so K = 0.60 MJ/m³, to within about 0.03 from the k-points and how they are summed.", "In meV per magnetic atom, the energy along a less that along c is made of +0.267 from spin–orbit coupling in second variation with smearing, +0.007 from removing the smearing and −0.073 from the dipolar fields between the atoms (without a sample's shape). Half the change in each element's spin–orbit energy is Mn +0.231, Rh +0.029, Al +0.007. That splits what two elements cause together equally between them, and would add up to the first part if second order were exact.", "Orbital moments are means over a site's atoms, projected on orthogonalised (Löwdin) atomic orbitals, in second variation, and positive where parallel to the atom's spin.", "The dipolar part is summed over the spin density of the run without spin–orbit coupling. It leaves out each atom's field on itself, taking an atom to be all the points that lie nearest to it. With touching spheres as the atoms, it would be −0.072 meV per magnetic atom, in place of −0.073.", "In its projected form, r²SCAN sees the spin density only along the direction that is being tested, so a tilt of the spins away from that direction has no exchange field.", "The finest k-mesh has 8,112 points. The directions' energies are summed on it by tetrahedra, which have no smearing but converge more slowly with the k-mesh. The density, the spin and orbital moments and the elements' shares have a Gaussian smearing of 0.1 eV. The PAW data and the cutoff, of 528 eV, are the defaults of the DFT code."]}, "run_times": {"this_property": ["r²SCAN single point (4 atoms, 1,014 k-points, spin-polarised): 7 s on 4 vCPUs (Intel Xeon).", "NumPy and SciPy, dipolar sum over the spin density: 1 s on 4 vCPUs (Intel Xeon).", "r²SCAN single point with force-theorem magnetic anisotropy, continued from the converged state (4 atoms, 1,014 k-points, 8,112-point k-mesh for the non-self-consistent bands, spin-polarised): 48 s on 4 vCPUs (Intel Xeon).", "Together these used 3.7 vCPU-minutes."]}}